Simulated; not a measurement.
{"material": "amorphous SiO₂/largely crystalline HfO₂ with an oxide layer of 75% Sn and 25% Nb", "family": "dipole layers between amorphous silica and largely crystalline hafnia", "design": {"dopant": "Sn", "codopant": "Nb", "share": 25}, "added_cations_1e14_per_cm2": {"Nb": 1.81, "Sn": 5.44}, "method": "Learned potentials made this structure. NEP89 quenched the two films, and PET-MAD relaxed them, and then, with every mass set to 25 u, melted the middle of the stack at 5000 K, held it at 3200 K for 4.5 ps, cooled it to 1400 K in 9 ps and then to 100 K, and relaxed it. r²SCAN at 500 eV (PAW, Γ point, dipole correction) then relaxed it for up to 12 steps, towards 0.12 eV/Å. Atoms tagged 0 stayed where the potentials put them, and those tagged 2 moved as one body. The undoped stacks' and crystalline oxides' values were calculated beforehand in the DFT code, with the same PAW files. A threshold shift is the vacuum step of a blank, which is the same stack with a layer of HfO₂, less this stack's.", "check_against_measurements": "This method missed its check: for six elements, differences between mean shifts were 0.32 V off, where 0.25 was allowed and predicting no change gives 0.44. That supports a large change's direction, and not its size. The other quantities are unchecked. No measured shift was compared for Nb. No measured shift was compared for Sn.", "limits": "There is no silicon channel, gate metal or fixed charge, and the layer was put at the interface by hand. The potentials have no explicit long-range electrostatics. PET-MAD's energies favour large dipoles more than r²SCAN's do, so it probably exaggerates differences between layers. The slab's free faces can set its gap. The melt's height is fixed by an assumed volume for each oxide, which the added thickness mostly repeats.", "note": "This is one small glass. Its step scatters from glass to glass by 0.6 to 1.2 V, depending on the layer, so only the mean of many is a prediction. A state's shares are as the DFT code divides it among the atoms, and another division would give other shares.", "zero_of_the_shifts": "The blank only adds HfO₂ to HfO₂, which should shift nothing, yet its vacuum step lies 0.26 ± 0.05 V from that of the stack with no layer, for an unknown cause. So the zero of these shifts is unsure by about that much, and those from the blank were mostly more negative than the measured ones. This layer's mean shift is negative from the blank and positive from the stack with no layer, so the calculation doesn't show which way it moves a threshold.", "threshold_shift_of_all_cells_V": {"mean": -0.129, "standard_error": 0.076, "cells": 112, "mean_from_the_stack_with_no_layer": 0.129}, "left_out_of_the_mean_because": "the gap was under 0.2 eV", "r2SCAN": {"vacuum_step_hafnia_less_silica_eV": -0.727, "slab_gap_eV": 0.029, "highest_filled_state_shares": {"Si": 0.0, "O": 0.96, "Hf": 0.04, "Sn": 0.0, "Nb": 0.0}, "lowest_empty_state_shares": {"Si": 0.0, "O": 0.96, "Hf": 0.02, "Sn": 0.01, "Nb": 0.0}, "threshold_shift_V": 0.331, "largest_force_left_eV_per_angstrom": 0.093, "dopants": {"Nb": {"effective_coordination_number": 5.2, "oxygen_bond_angstrom": 1.966, "share_of_its_oxygens_on_Si": 0.17, "share_of_its_oxygens_on_Hf": 0.83}, "Sn": {"effective_coordination_number": 4.67, "oxygen_bond_angstrom": 2.061, "share_of_its_oxygens_on_Si": 0.6, "share_of_its_oxygens_on_Hf": 0.4}}, "Si_O_Si_bridges": 39, "oxygens_on_one_Si": 18, "O_O_bonds": 0}, "structure_from_the_learned_potentials": {"cell_angstrom": [10.5, 10.5, 30.0], "elements": "Si O O Si Si Si Si O O Si Si O Si O O O O O O Si O O Si O O O O Si O Si O Si O O O O O O Si O O O Si O Si O Si Si O Si O Si Si O O Si O O O O O O O Si O Si O O O O O O O O O O Hf O O O O O O Hf Hf O Hf Hf Hf Hf O Hf O O Hf Hf Hf O O O O O O Hf Hf O O O O O O O Hf O O Hf O O O O O Hf O Hf O O O O O O O Hf O Hf O Hf Hf O O O Hf O Hf Hf O O O Sn Sn O O O O O O Nb Sn Sn Nb O O O Sn Sn O O O O O", "tags": "1110011111001010100011011001101010001010101110000111001010011011011101011112112112111111121112112111212211211121221112212111221212211211211122111111111111111111111111111", "positions_angstrom": [[6.105, 10.318, 15.266], [3.769, 4.305, 10.447], [2.256, 9.101, 13.502], [3.596, 3.694, 6.41], [5.059, 10.08, 8.23], [6.49, 4.645, 12.701], [8.77, 3.689, 14.444], [4.97, 10.274, 14.048], [10.215, 9.574, 16.52], [1.564, 8.091, 12.391], [6.963, 6.134, 7.997], [6.933, 4.547, 8.288], [0.187, 10.237, 10.849], [4.485, 0.013, 5.02], [7.668, 9.965, 14.872], [4.47, 0.942, 7.534], [1.676, 0.216, 10.455], [0.477, 1.61, 7.677], [4.698, 9.013, 7.082], [1.615, 8.083, 6.869], [0.441, 8.737, 11.406], [10.2, 5.729, 9.161], [4.222, 6.594, 6.363], [0.695, 4.534, 11.533], [7.887, 3.362, 10.63], [10.227, 4.294, 7.019], [6.672, 10.283, 8.396], [5.861, 6.681, 14.778], [3.579, 5.64, 12.453], [5.058, 1.201, 6.016], [7.707, 3.672, 13.174], [3.952, 9.093, 5.618], [9.875, 10.366, 9.457], [4.401, 7.62, 5.082], [2.312, 8.982, 5.66], [0.42, 6.954, 6.796], [0.936, 6.723, 12.948], [8.428, 6.353, 7.295], [4.194, 3.17, 9.439], [5.656, 6.439, 7.105], [9.89, 0.673, 11.912], [4.059, 3.789, 7.958], [3.261, 0.388, 10.447], [3.386, 1.86, 9.855], [7.207, 3.251, 9.191], [4.502, 2.638, 5.566], [7.608, 0.792, 7.498], [0.862, 3.185, 7.494], [8.03, 2.126, 8.369], [6.181, 7.0, 10.695], [4.694, 7.621, 14.233], [0.923, 4.984, 9.96], [9.959, 5.845, 7.535], [2.048, 3.235, 6.394], [6.069, 8.345, 11.578], [10.395, 0.1, 7.931], [7.058, 7.067, 9.333], [1.39, 3.783, 8.921], [3.802, 5.15, 5.762], [4.176, 9.857, 9.547], [3.83, 0.085, 11.928], [8.996, 0.065, 7.068], [9.895, 4.652, 13.821], [3.466, 5.905, 10.847], [0.916, 9.347, 7.67], [0.739, 5.129, 13.098], [5.74, 2.619, 9.569], [4.731, 6.608, 10.122], [6.688, 1.162, 6.182], [2.071, 6.11, 10.036], [2.917, 7.122, 7.278], [5.442, 3.436, 12.335], [4.035, 0.249, 20.88], [9.142, 2.117, 14.62], [7.666, 9.749, 18.722], [6.814, 0.297, 24.98], [4.653, 2.203, 16.776], [6.37, 3.823, 20.576], [8.744, 6.074, 23.34], [3.437, 7.165, 18.605], [1.632, 3.219, 20.15], [10.008, 4.033, 22.599], [1.441, 5.259, 18.068], [9.121, 8.279, 19.035], [7.384, 5.371, 17.292], [0.513, 7.758, 18.377], [2.854, 1.517, 19.497], [5.084, 7.167, 20.327], [0.297, 2.377, 21.646], [5.342, 5.874, 23.85], [8.933, 7.501, 20.966], [5.766, 2.257, 21.903], [4.599, 0.976, 18.424], [3.654, 9.465, 23.808], [5.806, 10.211, 19.861], [10.372, 6.014, 22.009], [7.681, 7.652, 22.634], [5.149, 8.649, 18.766], [3.485, 3.437, 18.029], [1.626, 0.836, 18.142], [6.726, 4.875, 24.824], [9.445, 1.75, 17.6], [0.446, 7.574, 23.104], [5.574, 9.916, 23.79], [1.803, 6.598, 19.636], [6.398, 8.577, 21.012], [7.488, 2.74, 22.891], [6.119, 6.29, 22.018], [3.743, 5.323, 20.244], [3.557, 7.722, 21.436], [2.066, 2.537, 22.725], [1.857, 4.571, 14.181], [2.818, 0.608, 22.553], [6.14, 7.944, 23.96], [2.837, 9.091, 16.6], [2.365, 4.593, 16.396], [9.57, 2.574, 20.101], [6.46, 0.329, 22.173], [4.7, 4.16, 22.827], [2.72, 6.601, 16.191], [3.588, 6.605, 24.352], [3.009, 4.111, 21.814], [4.026, 3.797, 15.44], [2.844, 0.597, 14.003], [8.623, 9.331, 23.252], [9.967, 0.865, 22.695], [9.741, 10.007, 20.072], [8.979, 2.461, 24.93], [7.386, 7.105, 14.612], [1.915, 5.7, 22.318], [4.534, 1.351, 23.377], [0.037, 3.852, 18.656], [0.18, 5.371, 20.152], [8.256, 0.989, 23.811], [8.211, 7.368, 17.387], [10.357, 9.319, 21.953], [8.38, 4.116, 24.025], [8.825, 4.727, 18.358], [1.536, 0.788, 20.914], [4.164, 2.787, 20.615], [2.538, 7.732, 23.108], [1.533, 9.664, 22.856], [8.632, 0.996, 19.21], [0.581, 1.19, 16.587], [8.066, 4.389, 15.694], [0.938, 7.904, 20.813], [0.881, 0.735, 14.579], [3.703, 3.946, 13.442], [8.81, 8.196, 15.461], [3.13, 1.291, 15.815], [2.892, 2.242, 13.004], [6.117, 1.34, 15.767], [6.067, 3.677, 17.649], [6.783, 5.792, 11.633], [6.031, 5.893, 18.958], [5.161, 4.17, 19.296], [6.978, 1.917, 11.803], [9.534, 0.312, 13.836], [4.275, 7.981, 17.071], [2.988, 7.818, 11.553], [9.741, 8.892, 13.814], [10.318, 6.874, 15.617], [1.161, 7.976, 16.475], [4.442, 8.771, 12.649], [5.757, 5.236, 14.019], [6.841, 1.448, 20.0], [5.603, 9.228, 16.351], [0.852, 3.241, 16.708], [5.515, 6.462, 16.367]]}, "structure_after_r2SCAN": {"cell_angstrom": [10.5, 10.5, 30.0], "elements": "Si O O Si Si Si Si O O Si Si O Si O O O O O O Si O O Si O O O O Si O Si O Si O O O O O O Si O O O Si O Si O Si Si O Si O Si Si O O Si O O O O O O O Si O Si O O O O O O O O O O Hf O O O O O O Hf Hf O Hf Hf Hf Hf O Hf O O Hf Hf Hf O O O O O O Hf Hf O O O O O O O Hf O O Hf O O O O O Hf O Hf O O O O O O O Hf O Hf O Hf Hf O O O Hf O Hf Hf O O O Sn Sn O O O O O O Nb Sn Sn Nb O O O Sn Sn O O O O O", "tags": "1110011111001010100011011001101010001010101110000111001010011011011101011112112112111111121112112111212211211121221112212111221212211211211122111111111111111111111111111", "positions_angstrom": [[6.273, 10.576, 15.165], [3.852, 4.255, 10.473], [2.317, 9.245, 13.578], [3.596, 3.694, 6.41], [5.059, 10.08, 8.23], [6.6, 4.752, 12.734], [8.882, 3.877, 14.456], [5.111, 10.461, 13.994], [10.286, 9.702, 16.666], [1.639, 8.248, 12.44], [6.963, 6.134, 7.997], [6.933, 4.547, 8.288], [0.196, 10.301, 10.868], [4.485, 0.013, 5.02], [7.843, 10.219, 14.771], [4.47, 0.942, 7.534], [1.697, 0.244, 10.504], [0.477, 1.61, 7.677], [4.698, 9.013, 7.082], [1.615, 8.083, 6.869], [0.437, 8.831, 11.498], [10.242, 5.763, 9.162], [4.222, 6.594, 6.363], [0.765, 4.646, 11.547], [7.9, 3.382, 10.633], [10.227, 4.294, 7.019], [6.672, 10.283, 8.396], [6.052, 6.897, 14.741], [3.636, 5.734, 12.418], [5.058, 1.201, 6.016], [7.809, 3.763, 13.208], [3.952, 9.093, 5.618], [9.896, 10.395, 9.473], [4.401, 7.62, 5.082], [2.312, 8.982, 5.66], [0.42, 6.954, 6.796], [1.033, 6.867, 12.997], [8.428, 6.353, 7.295], [4.223, 3.136, 9.411], [5.656, 6.439, 7.105], [9.904, 0.766, 11.923], [4.059, 3.789, 7.958], [3.278, 0.41, 10.438], [3.363, 1.862, 9.796], [7.22, 3.252, 9.191], [4.502, 2.638, 5.566], [7.608, 0.792, 7.498], [0.862, 3.185, 7.494], [8.03, 2.126, 8.369], [6.242, 7.042, 10.686], [4.86, 7.833, 14.237], [0.972, 5.021, 9.941], [9.959, 5.845, 7.535], [2.048, 3.235, 6.394], [6.134, 8.394, 11.561], [10.395, 0.1, 7.931], [7.082, 7.097, 9.309], [1.39, 3.783, 8.921], [3.802, 5.15, 5.762], [4.184, 9.863, 9.557], [3.9, 0.213, 11.92], [8.996, 0.065, 7.068], [9.946, 4.897, 13.822], [3.556, 5.833, 10.796], [0.916, 9.347, 7.67], [0.812, 5.282, 13.088], [5.761, 2.598, 9.59], [4.782, 6.628, 10.137], [6.688, 1.162, 6.182], [2.17, 6.107, 10.008], [2.917, 7.122, 7.278], [5.526, 3.55, 12.427], [4.097, 0.537, 20.803], [9.407, 2.347, 14.662], [7.76, 10.019, 18.78], [6.906, 0.638, 24.899], [4.804, 2.446, 16.703], [6.476, 4.166, 20.541], [8.836, 6.415, 23.258], [3.563, 7.577, 18.544], [1.737, 3.622, 20.14], [10.1, 4.374, 22.517], [1.732, 5.612, 18.106], [9.281, 8.636, 18.96], [7.494, 5.594, 17.272], [0.778, 8.138, 18.507], [2.944, 1.832, 19.377], [5.26, 7.44, 20.288], [0.397, 2.718, 21.565], [5.433, 6.215, 23.768], [9.06, 7.888, 20.904], [5.864, 2.603, 21.844], [4.691, 1.216, 18.357], [3.746, 9.806, 23.726], [5.876, 10.538, 19.825], [10.437, 6.318, 21.947], [7.772, 7.993, 22.552], [5.364, 8.898, 18.704], [3.6, 3.637, 18.008], [1.634, 1.211, 18.066], [6.818, 5.216, 24.742], [9.297, 1.816, 17.386], [0.538, 7.916, 23.022], [5.666, 10.257, 23.708], [2.091, 6.902, 19.71], [6.446, 8.906, 21.026], [7.58, 3.081, 22.809], [6.25, 6.586, 21.945], [3.871, 5.625, 20.177], [3.608, 7.957, 21.305], [2.158, 2.878, 22.643], [1.917, 4.721, 14.201], [2.91, 0.95, 22.471], [6.231, 8.285, 23.878], [3.062, 9.388, 16.49], [2.477, 4.882, 16.357], [9.748, 2.872, 19.94], [6.551, 0.67, 22.091], [4.792, 4.502, 22.745], [2.923, 6.88, 16.169], [3.679, 6.946, 24.27], [3.106, 4.428, 21.756], [4.137, 4.07, 15.431], [2.961, 0.722, 14.02], [8.714, 9.672, 23.17], [10.058, 1.206, 22.614], [9.864, 10.366, 20.008], [9.07, 2.802, 24.848], [7.579, 7.337, 14.603], [2.006, 6.041, 22.236], [4.626, 1.692, 23.295], [0.228, 4.315, 18.689], [0.292, 5.825, 20.079], [8.348, 1.33, 23.729], [8.363, 7.628, 17.401], [10.4, 9.739, 21.901], [8.472, 4.457, 23.943], [8.947, 5.035, 18.36], [1.626, 1.16, 20.841], [4.25, 3.085, 20.561], [2.629, 8.073, 23.026], [1.624, 10.005, 22.774], [8.69, 1.338, 19.139], [0.541, 1.58, 16.529], [8.181, 4.59, 15.702], [1.065, 8.271, 20.854], [0.984, 0.861, 14.659], [3.753, 4.057, 13.43], [8.981, 8.379, 15.528], [3.327, 1.547, 15.751], [2.927, 2.367, 13.009], [6.266, 1.6, 15.67], [6.196, 3.935, 17.62], [6.879, 5.844, 11.606], [6.113, 6.166, 18.897], [5.264, 4.42, 19.246], [7.0, 1.987, 11.838], [9.64, 0.489, 13.852], [4.5, 8.272, 16.978], [3.022, 8.027, 11.569], [9.994, 9.062, 13.952], [10.553, 7.072, 15.774], [1.383, 8.282, 16.546], [4.522, 8.902, 12.606], [5.936, 5.45, 14.022], [6.892, 1.789, 19.907], [5.838, 9.496, 16.3], [0.894, 3.598, 16.774], [5.709, 6.717, 16.342]]}, "run_times": ["melt and quench of 2 cells with the learned potential PET-MAD, 64 runs (169 atoms): 3,264 to 5,570 s each on 4 vCPUs (AMD EPYC, Intel Xeon).", "r²SCAN relaxation, 126 runs (169 atoms): 157 to 1,310 s each on 16 vCPUs (AMD EPYC, Intel Xeon).", "HSE06 single point, 3 runs (169 atoms): 434 to 859 s each on 16 vCPUs (AMD EPYC, Intel Xeon)."]}